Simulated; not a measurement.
{"formula": "K7BaY2B15O30", "space_group": "R32", "property": "point defect", "of": {"defect": "Ba vacancy"}, "method": {"name": "r²SCAN supercell at one k-point, searched from several starting structures in PBEsol, corrected for its size, and set against HSE06's band edges", "program": "VASP 6.6.1, with our DFT code for the band edges and the permittivity, and pydefect 0.10.1 for the correction"}, "notes": ["Charges from +2 to −2 were calculated, in a supercell of 110 atoms whose images lie 13.0 Å apart. There, at one mean-value k-point, away from Γ, VASP relaxed nine defect structures with PBEsol, and then, with r²SCAN, the best at each charge that the defect held. A relaxation stops, often at its first step in the second functional, once it is predicted to gain under 4 meV more in the first or 8 meV in the second, and that gain is counted. One that runs out of steps may have up to 50 meV left. The size correction (after Kumagai and Oba) uses a static permittivity of 6.3 to 7.7 by axis.", "The remaining notes are on the crystal's structure and ground state.", "The gap in r²SCAN is typically 20 to 30% too narrow, by our tests."], "caution": "Some of these results are doubtful; see the notes after them.", "structure": {"cell": {"a": 13.005, "c": 15.849}, "sites": [["K", "3a", 0, 0, 0], ["K", "9d", 0.4888, 0, 0], ["K", "9e", 0.4656, 0, 0.5], ["Ba", "3b", 0, 0, 0.5], ["Y", "6c", 0, 0, 0.2685], ["B", "9d", 0.7484, 0, 0], ["B", "18f", 0.0795, 0.544, 0.2874], ["B", "18f", 0.1006, 0.8711, 0.1297], ["O", "18f", 0.005, 0.8167, 0.0756], ["O", "18f", 0.0082, 0.4746, 0.2203], ["O", "18f", 0.0364, 0.5974, 0.3406], ["O", "18f", 0.0367, 0.1455, 0.6314], ["O", "18f", 0.0639, 0.1671, 0.1955]], "relaxed_in": "r²SCAN", "starting_structure": "a measured one from the Crystallography Open Database"}, "values": {"stable_charges": null, "transition_levels": null, "formation_energy_with_fermi_level_at_valence_band_top_eV": null, "formation_energy_with_fermi_level_in_mid_gap_eV": null}, "ground_state": {"method": "r²SCAN", "program": "our DFT code", "energy_above_hull_meV_per_atom": 4, "magnetic_order": "none"}, "notes_on_the_results": {"notes": ["The band edges are HSE06's, by our DFT code, 6.2 eV apart. Aligned by the mean electrostatic potential, HSE06's valence-band top lies 0.85 eV below r²SCAN's, and its conduction-band bottom 0.33 eV above r²SCAN's, whose gap is 5.00 eV with the supercell's settings. Unless it is said below, a deep level stays put while those edges move, so its depth changes by that edge's shift.", "The defect's levels aren't settled, since at a charge of 0 a run didn't finish or didn't settle.", "The study goes on without counting those runs of the defect, so none of the numbers below is settled. That leaves no calculated state at a charge of 0, though one there may be stable. It may lie far lower, so any formation energy below may be far too high, and any charge beyond those that were calculated is a guess. As the Fermi level rises through the gap, the defect's charge goes from 0 to −1, then −2. (0/−1) isn't settled: at a charge of 0, a state that holds its hole may be missing. (−1/−2) lies 2.62 eV above the valence-band top and 3.55 eV below the conduction-band bottom: its hole traps itself on a single O (one with 1 B, 1 K and 1 Y neighbours). That comes from the closed shell's own orbital, counted from the band edge, which avoids the self-interaction that spreads such a carrier. This level moves with that edge, so HSE06's shift is no part of its depth. It isn't known whether the defect can turn positive.", "At a charge of −2, its 6 nearest O (at first 2.69 Å away) move about 0.2 Å outwards. At a charge of −1 the defect has the trapped hole. 82% of its orbital is on one O, with 7% on another O nearby. The first O's bond to B, of 1.32 Å, lengthens by 0.06 Å, its bond to Y, of 2.24 Å, lengthens by 0.31 Å, and its bond to K, of 2.64 Å, lengthens by 0.15 Å. The O moves 0.22 Å relative to those neighbours.", "Formation energy, not settled: 1.85 eV with the Fermi level in mid-gap (5.15 eV or less at the valence-band top and −4.32 eV at the conduction-band bottom), under the conditions of growth that favour the defect most, with a chemical potential, counted from the element at 0 K, of −5.71 eV for Ba, in equilibrium with O₂ gas at 1000 K and 1 bar, solid YBO₃ from the Materials Project, solid KBaY(BO₃)₂ from the Materials Project and solid KBO₂ from the Materials Project. Under the conditions that favour it least, it costs 3.35 eV more. Where the energy is below zero, the defect would form until it had moved the Fermi level. These energies put the crystal 4 meV per atom above its competing phases of other formulas, which is within the functional's error, so it is taken as level with them, which narrows the chemical potentials' range or fixes them.", "At a charge of −1 the defect can capture an electron from the conduction-band bottom, which frees 3.55 eV. Its luminescence isn't settled, since its levels aren't, so these numbers are only for information. The atoms then move, by 5.4 amu^½ Å in mass-weighted distance, and give 1.50 eV to phonons, so the emission peaks at 2.05 eV. Of that relaxation, 0.37 eV is the correction for the cell's size, mostly for the ions' polarisation beyond it. The motion and its forces are only those within the cell. By the forces that set off that motion, the phonons' mean energy is 102 meV, and so the Huang–Rhys factor is 15. That makes the band 0.92 eV wide at half its height in the cold, and 0.94 eV at 300 K. The two states' parabolas cross 0.70 eV up, which is the classical barrier to capture without light. Any error in HSE06's gap passes into these energies.", "At a charge of +2 and 0 at least one starting structure didn't settle, or rearranged the whole cell, and is left out. At a charge of 0 or above, the vacancy's holes can bond the anions around it in many ways. So further starting structures brought those anions together, or moved one towards the empty site. The most promising new structures, if any, were also relaxed in r²SCAN, and count where it finds them clearly lower. A still lower one isn't ruled out."], "on_the_method": {"known_error": "This sort of defect wasn't checked systematically, but donors' levels deeper than 0.1 eV were 0.4 eV from measured ones on average, and anion vacancies' 0.6 eV; formation energies were 0.5 eV off for Schottky and Frenkel pairs, nearly all in halides, and a like calculation of neutral oxygen vacancies was 0.8 eV off."}}, "run_times": {"this_property": ["Our DFT code, r²SCAN single point (55 atoms, 3×3×3 k-mesh): 13 s on 16 vCPUs (Intel Xeon).", "Our DFT code, HSE06 single point (55 atoms, 2×2×2 k-mesh): 1.7 min on 16 vCPUs (AMD EPYC).", "Our DFT code, r²SCAN single point with band energies (55 atoms, 32 k-points, bands at 4 k-points): 26 s on 16 vCPUs (Intel Xeon).", "Our DFT code, r²SCAN DFPT Γ-point phonons, permittivity and Born charges with their ground state (55 atoms, 3×3×3 k-mesh, further k-points of its own for the field's response): 8.7 min on 16 vCPUs (Intel Xeon).", "pydefect, finite-size charge corrections, 9 runs: 2 to 4 s each on 4 vCPUs, summing to 22 s.", "Its runs, timed or not, include those on the perfect crystal, and any on an element, but not those behind its hull of competing phases."]}}